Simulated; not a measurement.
{"step": "SiICH2CHCH2* → SiCH2CHCH2* + I*", "face": "MnP-type RhSi(011)", "about": "Part of a network of reactions for the thermal atomic layer deposition of RhSi on itself. The slab was cut from the crystal at rev-vdW-DF2's lattice (a = 5.570, b = 3.107, c = 6.393 Å), and is 7.0 Å thick, with its lowest 50% of atoms held and Si outermost. In rev-vdW-DF2 it had the lowest surface energy of 38 endings of 9 low-index faces that aren't polar, each in its smallest cell, at chemical potentials midway between those of the film's equilibria with its two neighbouring solids. In rev-vdW-DF2's tests of this slab with Cl, CO and an adatom, a finer k-mesh than the energies' moved an energy of adsorption by up to 0.02 eV (1.2%), and more held layers by 0.05 eV (3.8%), where the percentages are of those energies' mean size. The film is taken to be this form of the crystal, though it may grow in another, or be amorphous.", "method": "Plane-wave PAW DFT in our DFT code. rev-vdW-DF2 made the structures and vibrations, from starts that learned potentials proposed, and r²SCAN+rVV10, optB88-vdW and RPBE are single points on those structures. optB88-vdW is close kin to rev-vdW-DF2, so their agreement shows little, and RPBE has no dispersion, so it binds large fragments too weakly. A star marks what is adsorbed. Each fragment is alone in its cell on a clean face, where a film that grows is crowded and rough. Energies are electronic, with no zero-point energy unless they say so. The slab is Rh48Si48, with its lowest 48 atoms held, in a cell of 1.58 nm² by 22.5 Å, with a dipole correction. Its k-mesh is 2×2 shifted for structures and 2×2 shifted for energies, which are extrapolated from a Gaussian smearing of 0.2 eV. Each energy had a search for lower electronic states. rev-vdW-DF2's also tested for a magnet, and the other methods have spin only where it found one. Wavenumbers are with the slab held still, so by the reduced mass the stretch of a bond to one of its atoms is too low, by up to about half where that atom is much the lighter. Reactants and products are each at their lowest found, and apart, from runs that aren't among those timed here. Atoms count as bonded within 1.22 times the sum of their covalent radii plus 0.1 Å, and hollows of different stacking aren't told apart.", "search": "The learned potential PET-MAD began 18 scans and 40 guesses with the bonds half made, and refined the lowest, which it also tried at 24 other places. Another learned potential climbed from 32 copies of the lowest tops. DFT tried 3 of the lowest paths, and a lower one may exist. Moves between sites and conformers are taken to be faster than the step. One calculator jumped between all these structures, which is the likely cause of any warning on its trajectory's energy.", "known_errors": ["Against 15 barriers of small molecules on Ru, Rh, Ir and NiAl, derived from measurements (three are those of functionals that match molecular beams, one of them RPBE), the mean absolute error was 0.41 eV (46% of the mean size) in rev-vdW-DF2, 0.50 (55%) in r²SCAN+rVV10, 0.35 (39%) in optB88-vdW and 0.16 (18%) in RPBE. On average rev-vdW-DF2 put the 7 from the gas 0.56 eV (77%) too low, the 5 splittings on the surface 0.29 eV (31%) too low and the 3 recombinations 0.28 eV (22%) too high. In rev-vdW-DF2, 29 differences between them of over 0.2 eV (0.87 on average) were 58% off, and 86% had the right sign. So rev-vdW-DF2 missed our pass mark (0.2 eV and 25%, with differences under 50% off and 85% right in sign). RPBE met it. Trends between faces are barely tested. No measured case had a halogen, a precursor or a large ligand, or was on Mo or a silicide.", "A random 162 steps were searched again on PET-MAD alone, about three times as hard and from another seed. In rev-vdW-DF2 its top was over 0.1 eV lower (about 14% of a typical barrier) in 24, and that much higher in 11. Only 10 of the lower ones were converged saddles that lead to the products, and those were at most 0.5 eV lower.", "As a test of the program alone, VASP made r²SCAN+rVV10 single points on the same structures for 1099 steps of smaller fragments without spin. Its barriers differed from our DFT code's by a mean 0.004 eV (0.6% of their mean size), and by at most 0.03."], "outcome": "The top is a saddle that was converged on DFT's forces, with a negative curvature along its mode. DFT relaxations from its two sides gave the structures before and after it. Those could stop at 0.05 eV/Å, so either may be a shelf and no true minimum.", "top_above_the_reactants_eV": {"rev-vdW-DF2": 0.3, "r²SCAN+rVV10": 0.3, "optB88-vdW": 0.3, "RPBE": 0.22, "range": "0.08 eV, 29% of their mean size (0.00 eV without RPBE)"}, "reaction_energy_eV": {"rev-vdW-DF2": -0.04, "r²SCAN+rVV10": 0.02, "optB88-vdW": -0.01, "RPBE": -0.12, "range": "0.14 eV, of values near zero (0.06 eV without RPBE)", "signs": "too near zero to tell"}, "rates": {"about": "By transition-state theory, at kT/h over the highest in free energy of the top and the two sides, with no tunnelling, diffusion or count of equivalent paths. Where two fragments meet, a constant is per site, and is to be multiplied by both coverages. The adsorbate's atoms vibrate harmonically on a rigid slab, with imaginary modes and those under 50 cm⁻¹ raised to that, which understates the entropy of what is loosely bound.", "°C": [200, 300, 400], "forward": {"rev-vdW-DF2_zero_point_change_to_the_top_eV": -0.02, "rev-vdW-DF2_prefactor_over_the_top_at_300_°C_per_s": "5.2e+12", "log10_rate_constant_per_s": {"rev-vdW-DF2": [9.7, 10.2, 10.6], "r²SCAN+rVV10": [9.7, 10.2, 10.6], "optB88-vdW": [9.7, 10.2, 10.6], "RPBE": [10.5, 10.9, 11.2], "range": [0.8, 0.7, 0.6], "range_without_RPBE": [0.0, 0.0, 0.0]}}, "backward": {"rev-vdW-DF2_zero_point_change_to_the_top_eV": 0.0, "rev-vdW-DF2_prefactor_over_the_top_at_300_°C_per_s": "4.4e+11", "log10_rate_constant_per_s": {"rev-vdW-DF2": [8.0, 8.6, 9.0], "r²SCAN+rVV10": [8.7, 9.1, 9.5], "optB88-vdW": [8.4, 9.0, 9.3], "RPBE": [8.1, 8.7, 9.1], "range": [0.7, 0.5, 0.5], "range_without_RPBE": [0.7, 0.5, 0.5]}}}, "in_rev-vdW-DF2": {"apart": {"SiICH2CHCH2*": "C to 1 Si (×2); Si to 2 Rh; I to 1 Si", "SiCH2CHCH2*": "C to 1 Si; Si to 3 Rh and 2 Si", "I*": "I to 2 Rh and 1 Si"}, "along_the_path": {"before": {"eV_against_the_top_on_the_structures_mesh": -0.3, "parting_Si9–I10_Å": 2.66, "bonded": "C to 1 Si (×2); Si to 2 Rh; I to 1 Si"}, "top": {"eV_against_the_top_on_the_structures_mesh": 0.0, "parting_Si9–I10_Å": 3.61, "bonded": "C to 1 Si (×2); Si to 2 Rh and 2 Si; I to 1 Si"}, "after": {"eV_against_the_top_on_the_structures_mesh": -0.29, "parting_Si9–I10_Å": 4.58, "bonded": "C to 1 Si (×2); Si to 4 Rh and 2 Si; I to 1 Si"}}, "at_the_top": {"bonds_to_the_slab_Å": {"C1–Si(s)": [1.97], "C4–Si(s)": [1.98], "Si9–Rh(s)": [2.27, 2.31], "Si9–Si(s)": [2.68, 2.82], "I10–Si(s)": [2.55]}, "own_bonds_Å": {"C1–C4": 1.57, "C4–C6": 1.55, "C6–Si9": 1.9}, "bader_charge_e": -0.81, "bader_charges_e": {"C1": -0.6, "C4": -0.55, "C6": -0.68, "Si9": 1.37, "I10": -0.48}, "work_function_eV": {"clean": 4.84, "with_it": 4.65}, "d_band_centre_of_the_bonded_atoms_when_clean_eV": -2.06, "largest_move_of_a_slab_atom_Å": 0.43, "wavenumbers_cm-1": "73i 25 41 121 126 193 226 286 319 407 463 596 651 674 680 817 948 977 1052 1064 1137 1144 1228 1364 1381 2916 2926 2943 2973 3000", "structure_Å": "C1 0.00 0.00 2.11; H2 0.88 -0.56 2.47; H3 -0.83 -0.21 2.81; C4 0.33 1.53 2.11; H5 1.18 1.71 2.80; C6 -0.85 2.44 2.54; H7 -1.50 1.99 3.31; H8 -0.50 3.41 2.92; Si9 -1.82 2.67 0.93; I10 -4.81 1.66 2.69; Si(s) -0.44 -0.75 0.35; Si(s) 0.87 2.13 0.31; Si(s) -0.90 3.53 -1.43; Rh(s) -3.26 3.18 -0.74; Rh(s) -1.29 1.19 -0.77; Si(s) -5.23 2.00 0.20"}}, "run_times": ["a search for a fragment's poses with the learned potential PET-MAD (106 atoms): 981 s on 16 vCPUs (Intel Xeon).", "a search for a step's saddles with the learned potential PET-MAD (106 atoms): 965 s on 16 vCPUs (Intel Xeon).", "rev-vdW-DF2 search for a saddle and its ends in our DFT code, with the learned potential PET-MAD choosing the steps, 2 runs (106 atoms): 376 to 653 s each on 16 vCPUs (AMD EPYC).", "rev-vdW-DF2 relaxation of a slab in our DFT code (96 atoms): 34 s on 16 vCPUs (AMD EPYC).", "rev-vdW-DF2 single point on a slab in our DFT code, with a search for lower electronic states, 3 runs (96 to 106 atoms): 20 to 270 s each on 16 vCPUs (AMD EPYC).", "r²SCAN+rVV10 single point on a slab in our DFT code, with a search for lower electronic states, 2 runs (96 to 106 atoms): 98 to 151 s each on 16 vCPUs (AMD EPYC).", "optB88-vdW single point on a slab in our DFT code, with a search for lower electronic states, 2 runs (96 to 106 atoms): 34 to 37 s each on 16 vCPUs (AMD EPYC).", "RPBE single point on a slab in our DFT code, with a search for lower electronic states, 2 runs (96 to 106 atoms): 19 to 72 s each on 16 vCPUs (AMD EPYC, Intel Xeon).", "searches for saddles and their ends with a learned potential, and not DFT (106 atoms): 16 s on one shared H100.", "rev-vdW-DF2 force constants of an adsorbate by finite differences in our DFT code, 2 runs (106 atoms): 564 to 1,612 s each on 16 vCPUs (AMD EPYC, Intel Xeon)."]}